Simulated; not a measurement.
{"formula": "Cs2LiAsBr6", "space_group": "Fm-3m", "property": "Bader charges", "method": {"name": "r²SCAN+rVV10, with Bader's analysis of the density", "program": "our DFT code", "known_error": "In our tests on over 100 crystals, our DFT code's and VASP's mean charges of an element differed by 0.01 e in the median, and by about 0.3 e at most, in perchlorates, where our DFT code's match a calculation with all the electrons."}, "notes": ["A Bader charge is not an oxidation state: in a salt it's usually smaller, and in an alloy it also counts how the atoms share the space.", "Our own script averages the atoms' charges, and gives any maximum of the density on a bond between two like atoms of a non-metal or metalloid to those atoms.", "The remaining notes are on the crystal's structure and ground state.", "The gap of a halide in r²SCAN+rVV10 is typically 25 to 35% too narrow, by our tests."], "structure": {"cell": {"a": 10.753}, "sites": [["Cs", "8c", 0.25, 0.25, 0.25], ["Li", "4a", 0, 0, 0], ["As", "4b", 0.5, 0.5, 0.5], ["Br", "24e", 0.2537, 0, 0]], "relaxed_in": "r²SCAN+rVV10", "starting_structure": "a calculated one from the Open Quantum Materials Database"}, "values": {"mean_charges_e": {"Cs": 0.85, "Li": 0.91, "As": 1.09, "Br": -0.62}, "mean_basin_volumes_Å3": {"Cs": 36.9, "Li": 4.0, "As": 15.5, "Br": 36.3}}, "ground_state": {"method": "r²SCAN+rVV10", "program": "our DFT code", "energy_above_hull_meV_per_atom": 24, "magnetic_order": "none"}, "run_times": {"this_property": ["Our DFT code, r²SCAN+rVV10 single point with Bader charges (10 atoms, 5×5×5 k-mesh): 20 s on 4 vCPUs (Intel Xeon)."]}}